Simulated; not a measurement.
{"series": "Guests between the atoms in AlN (P6_3mc)", "what_changes": "the guest", "about": "These values are gathered from the members' own records, and the series may have further members that aren't given here. A pair of members is compared in the methods that have both. The methods disagree on it if two put it in opposite orders, each by more than any stated margin, and it's otherwise too close to tell if one is within that margin. Signs are counted likewise. A percentage is null where the mean size is within the margin. Agreement between methods doesn't show that they're right.", "quantities": [{"quantity": "the donor level, at which it stops being positive, in eV below the conduction-band bottom", "methods_and_checks": ["Each member is one guest atom in a supercell at one k-point, corrected for the cell's size, and usually by a larger cell in r²SCAN, which in narrow gaps has four. With VASP its structures were searched for in PBEsol and relaxed in r²SCAN, with rVV10 where that is named. The hybrids HSE06 and DD-RSH-CAM, in our DFT code, start mainly from those and from each other's, and r²SCAN's levels are set against HSE06's band edges, so the three aren't independent. Spin–orbit coupling is left out. Where an element has several sites, members may be on different ones. A value that isn't settled is left out, and the members' own records have further doubts. On 104 measured levels r²SCAN was 14% of the gap off on average, which passed our mark. It missed on 3d metals on a site and in Ge. On 105 measured levels HSE06 was 13% of the gap off on average, which passed our mark. It missed on 3d metals on a site, on interstitials and in Ge. On 98 measured levels DD-RSH-CAM was 16% of the gap off on average, which passed our mark. It missed on 3d metals on a site, on interstitials, in Ge, on single acceptors, on interstitial hydrogen and on 3d metals. The tests of the method as it's run here weren't blind: the calculation, and our rules for which values count, were refined after results on those cases had been seen, though nothing was fitted to them. In earlier blind tests against measurement, all three passed our mark on hydrogen and missed it on single donors, and r²SCAN passed it on 3d metals and missed it on single acceptors. A level in the gap is never negative, so the tally of signs says nothing here."], "members": [{"member": "H", "note": "It is (+1/−1) in each method.", "r²SCAN": 2.35, "HSE06": 2.37, "DD-RSH-CAM": 2.5}, {"member": "Li", "note": "A hydrogen-like model gives it in HSE06 and DD-RSH-CAM. It isn't settled in r²SCAN.", "HSE06": 0.06, "DD-RSH-CAM": 0.06}, {"member": "B", "note": "At a charge of −3 it has taken one N's site in r²SCAN, so the atom without a site is the host's.", "r²SCAN": 1.59, "HSE06": 1.62, "DD-RSH-CAM": 1.77}, {"member": "C", "note": "It was also given starting structures that our other runs suggested, which other members may have lacked. At a charge of −2 and −4 it has taken one N's site in r²SCAN, so the atom without a site is the host's.", "r²SCAN": 2.73, "HSE06": 2.75, "DD-RSH-CAM": 2.89}, {"member": "O", "note": "It was also given starting structures that our other runs suggested, which other members may have lacked. At a charge of +3, +2 and +1 it has taken one N's site in r²SCAN, so the atom without a site is the host's.", "r²SCAN": 3.71, "HSE06": 3.8, "DD-RSH-CAM": 3.96}, {"member": "Mg", "note": "It is (+2/0) in r²SCAN. It isn't settled in HSE06 and DD-RSH-CAM. It was also given starting structures that our other runs suggested, which other members may have lacked. At a charge of 0 and −1 it has taken one Al's site in r²SCAN, so the atom without a site is the host's.", "r²SCAN": 0.72}, {"member": "Si", "note": "It is (+2/0) in each method. It was also given starting structures that our other runs suggested, which other members may have lacked. At a charge of +4 it has taken one Al's site in r²SCAN, so the atom without a site is the host's. At a charge of −2 it has taken one N's site in r²SCAN, so the atom without a site is the host's.", "r²SCAN": 1.78, "HSE06": 1.85, "DD-RSH-CAM": 2.05}, {"member": "P", "note": "It was also given starting structures that our other runs suggested, which other members may have lacked. At a charge of +5 it has taken one Al's site in r²SCAN, so the atom without a site is the host's. At a charge of −3 it has taken one N's site in r²SCAN, so the atom without a site is the host's.", "r²SCAN": 3.08, "HSE06": 3.01, "DD-RSH-CAM": 3.3}, {"member": "Cl", "note": "It is (+1/−1) in each method. It was also given starting structures that our other runs suggested, which other members may have lacked. At a charge of +3 and +2 it has taken one N's site in r²SCAN, so the atom without a site is the host's.", "r²SCAN": 2.42, "HSE06": 2.52, "DD-RSH-CAM": 2.69}, {"member": "Ar", "note": "Its charges are probably the host's.", "r²SCAN": 3.74, "HSE06": 3.95, "DD-RSH-CAM": 4.1}, {"member": "Ti", "r²SCAN": 0.69, "HSE06": 0.71, "DD-RSH-CAM": 0.76}, {"member": "Cr", "r²SCAN": 1.25, "HSE06": 1.15, "DD-RSH-CAM": 0.82}, {"member": "Mn", "r²SCAN": 0.92, "HSE06": 0.95, "DD-RSH-CAM": 0.82}, {"member": "Fe", "r²SCAN": 1.81, "HSE06": 1.54, "DD-RSH-CAM": 0.91}, {"member": "Co", "note": "It is (+1/−2) in DD-RSH-CAM.", "r²SCAN": 1.46, "HSE06": 1.23, "DD-RSH-CAM": 0.15}, {"member": "Ni", "r²SCAN": 2.89, "HSE06": 2.56, "DD-RSH-CAM": 1.44}, {"member": "Zn", "note": "It is (+2/0) in each method.", "r²SCAN": 1.62, "HSE06": 1.61, "DD-RSH-CAM": 1.66}, {"member": "Mo", "note": "It was also given starting structures that our other runs suggested, which other members may have lacked. At a charge of +5 and +4 it has taken one Al's site in r²SCAN, so the atom without a site is the host's.", "r²SCAN": 1.88, "HSE06": 1.95, "DD-RSH-CAM": 2.04}, {"member": "Ru", "r²SCAN": 1.81, "HSE06": 1.84, "DD-RSH-CAM": 2.07}, {"member": "Pd", "r²SCAN": 3.68, "HSE06": 3.81, "DD-RSH-CAM": 3.93}, {"member": "Ag", "note": "It is (+1/−1) in HSE06. It isn't settled in r²SCAN.", "HSE06": 0.65, "DD-RSH-CAM": 0.76}, {"member": "Ta", "note": "It was also given starting structures that our other runs suggested, which other members may have lacked. At a charge of +5, +3, +2 and +1 it has taken one Al's site in r²SCAN, so the atom without a site is the host's.", "r²SCAN": 1.14, "HSE06": 1.21, "DD-RSH-CAM": 1.42}, {"member": "W", "note": "It was also given starting structures that our other runs suggested, which other members may have lacked. At a charge of +6, +5 and +4 it has taken one Al's site in r²SCAN, so the atom without a site is the host's.", "r²SCAN": 1.69, "HSE06": 1.79, "DD-RSH-CAM": 1.87}, {"member": "Pt", "r²SCAN": 3.64, "HSE06": 3.78, "DD-RSH-CAM": 4.01}, {"member": "Au", "note": "It is (+1/−1) in HSE06 and DD-RSH-CAM. It was also given starting structures that our other runs suggested, which other members may have lacked.", "r²SCAN": 1.37, "HSE06": 1.34, "DD-RSH-CAM": 1.45}], "agreement": {"margin": 0.05, "all methods": {"on_each_member's_sign": {"agree": 24, "disagree": 0}, "on_each_pair's_order": {"agree": 239, "disagree": 21, "too_close_to_tell": 16}}, "DD-RSH-CAM against HSE06": {"on_each_member's_sign": {"agree": 24, "disagree": 0}, "on_each_pair's_order": {"agree": 248, "disagree": 13, "too_close_to_tell": 15}, "mean_difference": -0.0258, "mean_absolute_difference_as_percent_of_the_mean_size": 12.4, "mean_absolute_difference_in_changes_between_members_as_percent_of_their_mean_size": 27.8}, "r²SCAN against HSE06": {"on_each_member's_sign": {"agree": 22, "disagree": 0}, "on_each_pair's_order": {"agree": 214, "disagree": 6, "too_close_to_tell": 11}, "mean_difference": -0.00409, "mean_absolute_difference_as_percent_of_the_mean_size": 4.6, "mean_absolute_difference_in_changes_between_members_as_percent_of_their_mean_size": 12.5}}}, {"quantity": "the acceptor level, at which it turns negative, in eV above the valence-band top", "methods_and_checks": ["Each member is one guest atom in a supercell at one k-point, corrected for the cell's size, and usually by a larger cell in r²SCAN, which in narrow gaps has four. With VASP its structures were searched for in PBEsol and relaxed in r²SCAN, with rVV10 where that is named. The hybrids HSE06 and DD-RSH-CAM, in our DFT code, start mainly from those and from each other's, and r²SCAN's levels are set against HSE06's band edges, so the three aren't independent. Spin–orbit coupling is left out. Where an element has several sites, members may be on different ones. A value that isn't settled is left out, and the members' own records have further doubts. On 104 measured levels r²SCAN was 14% of the gap off on average, which passed our mark. It missed on 3d metals on a site and in Ge. On 105 measured levels HSE06 was 13% of the gap off on average, which passed our mark. It missed on 3d metals on a site, on interstitials and in Ge. On 98 measured levels DD-RSH-CAM was 16% of the gap off on average, which passed our mark. It missed on 3d metals on a site, on interstitials, in Ge, on single acceptors, on interstitial hydrogen and on 3d metals. The tests of the method as it's run here weren't blind: the calculation, and our rules for which values count, were refined after results on those cases had been seen, though nothing was fitted to them. In earlier blind tests against measurement, all three passed our mark on hydrogen and missed it on single donors, and r²SCAN passed it on 3d metals and missed it on single acceptors. A level in the gap is never negative, so the tally of signs says nothing here."], "members": [{"member": "H", "note": "It is (+1/−1) in each method.", "r²SCAN": 3.25, "HSE06": 3.22, "DD-RSH-CAM": 3.9}, {"member": "Li", "note": "None is counted, though there may be one, in each method."}, {"member": "B", "note": "At a charge of −3 it has taken one N's site in r²SCAN, so the atom without a site is the host's.", "r²SCAN": 4.49, "HSE06": 4.4, "DD-RSH-CAM": 5.08}, {"member": "C", "note": "It was also given starting structures that our other runs suggested, which other members may have lacked. At a charge of −2 and −4 it has taken one N's site in r²SCAN, so the atom without a site is the host's.", "r²SCAN": 3.87, "HSE06": 3.74, "DD-RSH-CAM": 4.44}, {"member": "O", "note": "It is (0/−2) in each method. It was also given starting structures that our other runs suggested, which other members may have lacked. At a charge of +3, +2 and +1 it has taken one N's site in r²SCAN, so the atom without a site is the host's.", "r²SCAN": 3.35, "HSE06": 3.3, "DD-RSH-CAM": 3.93}, {"member": "Na", "note": "None is counted, though there may be one, in each method."}, {"member": "Mg", "note": "None is counted, though there may be one, in r²SCAN. It isn't settled in HSE06 and DD-RSH-CAM. It was also given starting structures that our other runs suggested, which other members may have lacked. At a charge of 0 and −1 it has taken one Al's site in r²SCAN, so the atom without a site is the host's."}, {"member": "Si", "note": "It was also given starting structures that our other runs suggested, which other members may have lacked. At a charge of +4 it has taken one Al's site in r²SCAN, so the atom without a site is the host's. At a charge of −2 it has taken one N's site in r²SCAN, so the atom without a site is the host's.", "r²SCAN": 4.04, "HSE06": 3.96, "DD-RSH-CAM": 4.56}, {"member": "P", "note": "It was also given starting structures that our other runs suggested, which other members may have lacked. At a charge of +5 it has taken one Al's site in r²SCAN, so the atom without a site is the host's. At a charge of −3 it has taken one N's site in r²SCAN, so the atom without a site is the host's.", "r²SCAN": 3.57, "HSE06": 3.38, "DD-RSH-CAM": 4.01}, {"member": "Cl", "note": "It is (+1/−1) in each method. It was also given starting structures that our other runs suggested, which other members may have lacked. At a charge of +3 and +2 it has taken one N's site in r²SCAN, so the atom without a site is the host's.", "r²SCAN": 3.18, "HSE06": 3.08, "DD-RSH-CAM": 3.7}, {"member": "Ar", "note": "None was found in each method. Its charges are probably the host's."}, {"member": "Ti", "note": "None was found in each method."}, {"member": "Cr", "note": "It is (0/−2) in DD-RSH-CAM. None was found in r²SCAN and HSE06.", "DD-RSH-CAM": 5.94}, {"member": "Mn", "note": "It is (0/−2) in DD-RSH-CAM.", "r²SCAN": 5.07, "HSE06": 5.2, "DD-RSH-CAM": 6.15}, {"member": "Fe", "note": "None was found in HSE06 and DD-RSH-CAM.", "r²SCAN": 5.49}, {"member": "Co", "note": "It is (+1/−2) in DD-RSH-CAM.", "r²SCAN": 4.63, "HSE06": 4.91, "DD-RSH-CAM": 6.25}, {"member": "Ni", "note": "It is (0/−2) in each method.", "r²SCAN": 5.53, "HSE06": 5.53, "DD-RSH-CAM": 6.27}, {"member": "Zn", "note": "None was found in r²SCAN.", "HSE06": 5.6, "DD-RSH-CAM": 6.27}, {"member": "Mo", "note": "None is counted, though there may be one, in each method. It was also given starting structures that our other runs suggested, which other members may have lacked. At a charge of +5 and +4 it has taken one Al's site in r²SCAN, so the atom without a site is the host's."}, {"member": "Ru", "r²SCAN": 4.24, "HSE06": 4.23, "DD-RSH-CAM": 5.17}, {"member": "Pd", "note": "It is (0/−2) in each method.", "r²SCAN": 5.57, "HSE06": 5.48, "DD-RSH-CAM": 6.16}, {"member": "Ag", "note": "It is (+1/−1) in HSE06. It isn't settled in r²SCAN.", "HSE06": 4.94, "DD-RSH-CAM": 5.67}, {"member": "Ta", "note": "It was also given starting structures that our other runs suggested, which other members may have lacked. At a charge of +5, +3, +2 and +1 it has taken one Al's site in r²SCAN, so the atom without a site is the host's.", "r²SCAN": 4.92, "HSE06": 4.74, "DD-RSH-CAM": 5.49}, {"member": "W", "note": "None is counted, though there may be one, in each method. It was also given starting structures that our other runs suggested, which other members may have lacked. At a charge of +6, +5 and +4 it has taken one Al's site in r²SCAN, so the atom without a site is the host's."}, {"member": "Pt", "note": "It is (0/−2) in each method.", "r²SCAN": 5.23, "HSE06": 5.21, "DD-RSH-CAM": 5.89}, {"member": "Au", "note": "It is (+1/−1) in HSE06 and DD-RSH-CAM. It was also given starting structures that our other runs suggested, which other members may have lacked.", "r²SCAN": 4.27, "HSE06": 4.26, "DD-RSH-CAM": 4.95}], "agreement": {"margin": 0.05, "all methods": {"on_each_member's_sign": {"agree": 17, "disagree": 0}, "on_each_pair's_order": {"agree": 122, "disagree": 6, "too_close_to_tell": 8}}, "HSE06 against DD-RSH-CAM": {"on_each_member's_sign": {"agree": 17, "disagree": 0}, "on_each_pair's_order": {"agree": 123, "disagree": 4, "too_close_to_tell": 9}, "mean_difference": -0.748, "mean_absolute_difference_as_percent_of_the_mean_size": 14.5, "mean_absolute_difference_in_changes_between_members_as_percent_of_their_mean_size": 15.0}, "r²SCAN against DD-RSH-CAM": {"on_each_member's_sign": {"agree": 15, "disagree": 0}, "on_each_pair's_order": {"agree": 94, "disagree": 6, "too_close_to_tell": 5}, "mean_difference": -0.716, "mean_absolute_difference_as_percent_of_the_mean_size": 14.1, "mean_absolute_difference_in_changes_between_members_as_percent_of_their_mean_size": 25.6}}}, {"quantity": "formation energy from the elements at 0 K, with the Fermi level in mid-gap, in eV", "methods_and_checks": ["The guest comes from its element at 0 K, and any atom that it replaces returns to its own, so no compound limits their chemical potentials. The Fermi level is in the middle of HSE06's gap, and each method has its own lowest charge there. The elements have r²SCAN's structures and magnetic orders in each method, but for weak moments and moves worth under 0.05 eV, and any change that r²SCAN found in a larger supercell is added in each. Unless it's noted otherwise, the r²SCAN and rev-vdW-DF2 values are VASP's, shifted by our DFT code's difference from it on single points in r²SCAN. The HSE06 value comes from the same code and supercells as its levels, with no dispersion forces. The rev-vdW-DF2 value comes from single points in VASP on r²SCAN's structures and spins, at each charge within 0.5 eV of the lowest in r²SCAN. HSE06's and rev-vdW-DF2's formation energies haven't been checked against measurements."], "members": [{"member": "H", "r²SCAN": 1.78, "HSE06": 1.76, "rev-vdW-DF2": 1.92}, {"member": "Li", "r²SCAN": 1.33, "HSE06": 1.33, "rev-vdW-DF2": 1.37}, {"member": "B", "note": "At a charge of −3 it has taken one N's site in r²SCAN, so the atom without a site is the host's.", "r²SCAN": 5.27, "HSE06": 5.28, "rev-vdW-DF2": 5.26}, {"member": "C", "note": "It was also given starting structures that our other runs suggested, which other members may have lacked. At a charge of −2 and −4 it has taken one N's site in r²SCAN, so the atom without a site is the host's.", "r²SCAN": 6.68, "HSE06": 6.76, "rev-vdW-DF2": 6.67}, {"member": "O", "note": "It was also given starting structures that our other runs suggested, which other members may have lacked. At a charge of +3, +2 and +1 it has taken one N's site in r²SCAN, so the atom without a site is the host's.", "r²SCAN": 1.42, "HSE06": 1.47, "rev-vdW-DF2": 1.37}, {"member": "Na", "r²SCAN": 4.67, "HSE06": 4.8, "rev-vdW-DF2": 4.82}, {"member": "Mg", "note": "It was also given starting structures that our other runs suggested, which other members may have lacked. At a charge of 0 and −1 it has taken one Al's site in r²SCAN, so the atom without a site is the host's.", "r²SCAN": 4.57, "HSE06": 4.63, "rev-vdW-DF2": 4.66}, {"member": "Si", "note": "It was also given starting structures that our other runs suggested, which other members may have lacked. At a charge of +4 it has taken one Al's site in r²SCAN, so the atom without a site is the host's. At a charge of −2 it has taken one N's site in r²SCAN, so the atom without a site is the host's.", "r²SCAN": 7.79, "HSE06": 7.71, "rev-vdW-DF2": 7.77}, {"member": "P", "note": "It was also given starting structures that our other runs suggested, which other members may have lacked. At a charge of +5 it has taken one Al's site in r²SCAN, so the atom without a site is the host's. At a charge of −3 it has taken one N's site in r²SCAN, so the atom without a site is the host's.", "r²SCAN": 7.9, "HSE06": 7.74, "rev-vdW-DF2": 7.86}, {"member": "Cl", "note": "It was also given starting structures that our other runs suggested, which other members may have lacked. At a charge of +3 and +2 it has taken one N's site in r²SCAN, so the atom without a site is the host's.", "r²SCAN": 7.02, "HSE06": 7.08, "rev-vdW-DF2": 6.81}, {"member": "Ar", "note": "Its charges are probably the host's.", "r²SCAN": 10.53, "HSE06": 10.47, "rev-vdW-DF2": 10.16}, {"member": "K", "r²SCAN": 9.03, "rev-vdW-DF2": 8.89}, {"member": "Ti", "note": "HSE06's value rests on elemental Ti, and a hybrid is poorly suited to a metal with partly filled d bands.", "r²SCAN": 5.74, "HSE06": 5.36, "rev-vdW-DF2": 6.1}, {"member": "Cr", "note": "The charge in mid-gap is +2 in r²SCAN, +2 in HSE06, +1 in rev-vdW-DF2. HSE06's value rests on elemental Cr, and a hybrid is poorly suited to a magnetic metal.", "r²SCAN": 6.43, "HSE06": 6.13, "rev-vdW-DF2": 6.49}, {"member": "Mn", "note": "HSE06's value rests on elemental Mn, and a hybrid is poorly suited to a magnetic metal.", "r²SCAN": 6.01, "HSE06": 5.75, "rev-vdW-DF2": 5.81}, {"member": "Fe", "note": "HSE06's value rests on elemental Fe, and a hybrid is poorly suited to a magnetic metal.", "r²SCAN": 5.95, "HSE06": 5.3, "rev-vdW-DF2": 6.16}, {"member": "Co", "note": "HSE06's value rests on elemental Co, and a hybrid is poorly suited to a magnetic metal.", "r²SCAN": 5.04, "HSE06": 4.23, "rev-vdW-DF2": 5.46}, {"member": "Ni", "note": "The charge in mid-gap is 0 in r²SCAN, +1 in HSE06, 0 in rev-vdW-DF2. HSE06's value rests on elemental Ni, and a hybrid is poorly suited to a magnetic metal.", "r²SCAN": 5.38, "HSE06": 4.64, "rev-vdW-DF2": 5.15}, {"member": "Zn", "r²SCAN": 6.19, "HSE06": 6.23, "rev-vdW-DF2": 6.36}, {"member": "Mo", "note": "The charge in mid-gap is +2 in r²SCAN, +1 in HSE06, +1 in rev-vdW-DF2. HSE06's value rests on elemental Mo, and a hybrid is poorly suited to a metal with partly filled d bands. It was also given starting structures that our other runs suggested, which other members may have lacked. At a charge of +5 and +4 it has taken one Al's site in r²SCAN, so the atom without a site is the host's.", "r²SCAN": 9.11, "HSE06": 8.65, "rev-vdW-DF2": 9.09}, {"member": "Ru", "note": "HSE06's value rests on elemental Ru, and a hybrid is poorly suited to a metal with partly filled d bands.", "r²SCAN": 7.87, "HSE06": 7.21, "rev-vdW-DF2": 7.98}, {"member": "Pd", "note": "HSE06's value rests on elemental Pd, and a hybrid is poorly suited to a metal with partly filled d bands.", "r²SCAN": 6.98, "HSE06": 6.44, "rev-vdW-DF2": 6.91}, {"member": "Ag", "r²SCAN": 7.76, "HSE06": 7.67, "rev-vdW-DF2": 7.73}, {"member": "Ta", "note": "The charge in mid-gap is +3 in r²SCAN, +2 in HSE06, +3 in rev-vdW-DF2. HSE06's value rests on elemental Ta, and a hybrid is poorly suited to a metal with partly filled d bands. It was also given starting structures that our other runs suggested, which other members may have lacked. At a charge of +5, +3, +2 and +1 it has taken one Al's site in r²SCAN, so the atom without a site is the host's.", "r²SCAN": 9.45, "HSE06": 9.39, "rev-vdW-DF2": 9.65}, {"member": "W", "note": "HSE06's value rests on elemental W, and a hybrid is poorly suited to a metal with partly filled d bands. It was also given starting structures that our other runs suggested, which other members may have lacked. At a charge of +6, +5 and +4 it has taken one Al's site in r²SCAN, so the atom without a site is the host's.", "r²SCAN": 10.53, "HSE06": 10.34, "rev-vdW-DF2": 10.68}, {"member": "Pt", "note": "HSE06's value rests on elemental Pt, and a hybrid is poorly suited to a metal with partly filled d bands.", "r²SCAN": 7.73, "HSE06": 7.32, "rev-vdW-DF2": 7.7}, {"member": "Au", "note": "It was also given starting structures that our other runs suggested, which other members may have lacked.", "r²SCAN": 8.41, "HSE06": 8.35, "rev-vdW-DF2": 8.37}], "agreement": {"margin": 0.1, "all methods": {"on_each_member's_sign": {"agree": 27, "disagree": 0}, "on_each_pair's_order": {"agree": 323, "disagree": 14, "too_close_to_tell": 14}}, "rev-vdW-DF2 against r²SCAN": {"on_each_member's_sign": {"agree": 27, "disagree": 0}, "on_each_pair's_order": {"agree": 334, "disagree": 4, "too_close_to_tell": 13}, "mean_difference": 0.0233, "mean_absolute_difference_as_percent_of_the_mean_size": 2.0, "mean_absolute_difference_in_changes_between_members_as_percent_of_their_mean_size": 7.2}, "HSE06 against r²SCAN": {"on_each_member's_sign": {"agree": 26, "disagree": 0}, "on_each_pair's_order": {"agree": 301, "disagree": 7, "too_close_to_tell": 17}, "mean_difference": -0.212, "mean_absolute_difference_as_percent_of_the_mean_size": 3.8, "mean_absolute_difference_in_changes_between_members_as_percent_of_their_mean_size": 11.5}}}, {"quantity": "its charge with the Fermi level in mid-gap", "methods_and_checks": ["Each member is one guest atom in a supercell at one k-point, corrected for the cell's size, and usually by a larger cell in r²SCAN, which in narrow gaps has four. With VASP its structures were searched for in PBEsol and relaxed in r²SCAN, with rVV10 where that is named. The hybrids HSE06 and DD-RSH-CAM, in our DFT code, start mainly from those and from each other's, and r²SCAN's levels are set against HSE06's band edges, so the three aren't independent. Spin–orbit coupling is left out. Where an element has several sites, members may be on different ones. A value that isn't settled is left out, and the members' own records have further doubts. On 104 measured levels r²SCAN was 14% of the gap off on average, which passed our mark. It missed on 3d metals on a site and in Ge. On 105 measured levels HSE06 was 13% of the gap off on average, which passed our mark. It missed on 3d metals on a site, on interstitials and in Ge. On 98 measured levels DD-RSH-CAM was 16% of the gap off on average, which passed our mark. It missed on 3d metals on a site, on interstitials, in Ge, on single acceptors, on interstitial hydrogen and on 3d metals. The tests of the method as it's run here weren't blind: the calculation, and our rules for which values count, were refined after results on those cases had been seen, though nothing was fitted to them. In earlier blind tests against measurement, all three passed our mark on hydrogen and missed it on single donors, and r²SCAN passed it on 3d metals and missed it on single acceptors. In the tallies, a charge of 0 or two equal charges count as too close to tell."], "members": [{"member": "H", "r²SCAN": 1.0, "HSE06": 1.0, "DD-RSH-CAM": 1.0}, {"member": "Li", "r²SCAN": 1.0, "HSE06": 1.0, "DD-RSH-CAM": 1.0}, {"member": "B", "note": "At a charge of −3 it has taken one N's site in r²SCAN, so the atom without a site is the host's.", "r²SCAN": 1.0, "HSE06": 1.0, "DD-RSH-CAM": 1.0}, {"member": "C", "note": "It was also given starting structures that our other runs suggested, which other members may have lacked. At a charge of −2 and −4 it has taken one N's site in r²SCAN, so the atom without a site is the host's.", "r²SCAN": 1.0, "HSE06": 1.0, "DD-RSH-CAM": 1.0}, {"member": "O", "note": "It was also given starting structures that our other runs suggested, which other members may have lacked. At a charge of +3, +2 and +1 it has taken one N's site in r²SCAN, so the atom without a site is the host's.", "r²SCAN": 0.0, "HSE06": 0.0, "DD-RSH-CAM": 0.0}, {"member": "Na", "r²SCAN": 1.0, "HSE06": 1.0, "DD-RSH-CAM": 1.0}, {"member": "Mg", "note": "It was also given starting structures that our other runs suggested, which other members may have lacked. At a charge of 0 and −1 it has taken one Al's site in r²SCAN, so the atom without a site is the host's.", "r²SCAN": 2.0, "HSE06": 2.0, "DD-RSH-CAM": 2.0}, {"member": "Si", "note": "It was also given starting structures that our other runs suggested, which other members may have lacked. At a charge of +4 it has taken one Al's site in r²SCAN, so the atom without a site is the host's. At a charge of −2 it has taken one N's site in r²SCAN, so the atom without a site is the host's.", "r²SCAN": 2.0, "HSE06": 2.0, "DD-RSH-CAM": 4.0}, {"member": "P", "note": "It was also given starting structures that our other runs suggested, which other members may have lacked. At a charge of +5 it has taken one Al's site in r²SCAN, so the atom without a site is the host's. At a charge of −3 it has taken one N's site in r²SCAN, so the atom without a site is the host's.", "r²SCAN": 0.0, "HSE06": 0.0, "DD-RSH-CAM": 0.0}, {"member": "Cl", "note": "It was also given starting structures that our other runs suggested, which other members may have lacked. At a charge of +3 and +2 it has taken one N's site in r²SCAN, so the atom without a site is the host's.", "r²SCAN": 1.0, "HSE06": 1.0, "DD-RSH-CAM": 1.0}, {"member": "Ar", "note": "Its charges are probably the host's.", "r²SCAN": 0.0, "HSE06": 0.0, "DD-RSH-CAM": 0.0}, {"member": "K", "r²SCAN": 1.0}, {"member": "Ti", "r²SCAN": 2.0, "HSE06": 2.0, "DD-RSH-CAM": 2.0}, {"member": "Cr", "r²SCAN": 2.0, "HSE06": 2.0, "DD-RSH-CAM": 2.0}, {"member": "Mn", "r²SCAN": 1.0, "HSE06": 1.0, "DD-RSH-CAM": 2.0}, {"member": "Fe", "r²SCAN": 1.0, "HSE06": 1.0, "DD-RSH-CAM": 1.0}, {"member": "Co", "r²SCAN": 1.0, "HSE06": 1.0, "DD-RSH-CAM": 1.0}, {"member": "Ni", "r²SCAN": 0.0, "HSE06": 1.0, "DD-RSH-CAM": 2.0}, {"member": "Zn", "r²SCAN": 2.0, "HSE06": 2.0, "DD-RSH-CAM": 2.0}, {"member": "Mo", "note": "It was also given starting structures that our other runs suggested, which other members may have lacked. At a charge of +5 and +4 it has taken one Al's site in r²SCAN, so the atom without a site is the host's.", "r²SCAN": 2.0, "HSE06": 1.0, "DD-RSH-CAM": 2.0}, {"member": "Ru", "r²SCAN": 2.0, "HSE06": 2.0, "DD-RSH-CAM": 2.0}, {"member": "Pd", "r²SCAN": 0.0, "HSE06": 0.0, "DD-RSH-CAM": 0.0}, {"member": "Ag", "r²SCAN": 1.0, "HSE06": 1.0, "DD-RSH-CAM": 1.0}, {"member": "Ta", "note": "It was also given starting structures that our other runs suggested, which other members may have lacked. At a charge of +5, +3, +2 and +1 it has taken one Al's site in r²SCAN, so the atom without a site is the host's.", "r²SCAN": 3.0, "HSE06": 2.0, "DD-RSH-CAM": 3.0}, {"member": "W", "note": "It was also given starting structures that our other runs suggested, which other members may have lacked. At a charge of +6, +5 and +4 it has taken one Al's site in r²SCAN, so the atom without a site is the host's.", "r²SCAN": 2.0, "HSE06": 2.0, "DD-RSH-CAM": 2.0}, {"member": "Pt", "r²SCAN": 0.0, "HSE06": 0.0, "DD-RSH-CAM": 0.0}, {"member": "Au", "note": "It was also given starting structures that our other runs suggested, which other members may have lacked.", "r²SCAN": 1.0, "HSE06": 1.0, "DD-RSH-CAM": 1.0}], "agreement": {"all methods": {"on_each_member's_sign": {"agree": 20, "disagree": 0, "too_close_to_tell": 6}, "on_each_pair's_order": {"agree": 185, "disagree": 11, "too_close_to_tell": 129}}, "HSE06 against r²SCAN": {"on_each_member's_sign": {"agree": 20, "disagree": 0, "too_close_to_tell": 6}, "on_each_pair's_order": {"agree": 197, "disagree": 0, "too_close_to_tell": 128}, "mean_difference": -0.0385, "mean_absolute_difference_as_percent_of_the_mean_size": 10.0, "mean_absolute_difference_in_changes_between_members_as_percent_of_their_mean_size": 24.5}, "DD-RSH-CAM against r²SCAN": {"on_each_member's_sign": {"agree": 20, "disagree": 0, "too_close_to_tell": 6}, "on_each_pair's_order": {"agree": 201, "disagree": 11, "too_close_to_tell": 113}, "mean_difference": 0.192, "mean_absolute_difference_as_percent_of_the_mean_size": 16.7, "mean_absolute_difference_in_changes_between_members_as_percent_of_their_mean_size": 39.3}}}, {"quantity": "the distance from the guest to its nearest atom at that charge, in Å", "methods_and_checks": ["It is VASP's, in the first supercell, after a search in PBEsol, and wasn't checked against measurement. Each functional relaxes from the last one's structure, and stops once it's predicted to gain under 8 meV more (16 in r²SCAN, after its first step), so distances may be a few hundredths of an Å off its own minimum, or still the last one's."], "members": [{"member": "H", "r²SCAN": 1.02}, {"member": "Li", "r²SCAN": 1.93}, {"member": "B", "note": "At a charge of −3 it has taken one N's site in r²SCAN, so the atom without a site is the host's.", "r²SCAN": 1.3}, {"member": "C", "note": "It was also given starting structures that our other runs suggested, which other members may have lacked. At a charge of −2 and −4 it has taken one N's site in r²SCAN, so the atom without a site is the host's.", "r²SCAN": 1.25}, {"member": "O", "note": "It was also given starting structures that our other runs suggested, which other members may have lacked. At a charge of +3, +2 and +1 it has taken one N's site in r²SCAN, so the atom without a site is the host's.", "r²SCAN": 1.47}, {"member": "Na", "r²SCAN": 2.1}, {"member": "Mg", "note": "It was also given starting structures that our other runs suggested, which other members may have lacked. At a charge of 0 and −1 it has taken one Al's site in r²SCAN, so the atom without a site is the host's.", "r²SCAN": 2.01}, {"member": "Si", "note": "It was also given starting structures that our other runs suggested, which other members may have lacked. At a charge of +4 it has taken one Al's site in r²SCAN, so the atom without a site is the host's. At a charge of −2 it has taken one N's site in r²SCAN, so the atom without a site is the host's.", "r²SCAN": 1.78}, {"member": "P", "note": "It was also given starting structures that our other runs suggested, which other members may have lacked. At a charge of +5 it has taken one Al's site in r²SCAN, so the atom without a site is the host's. At a charge of −3 it has taken one N's site in r²SCAN, so the atom without a site is the host's.", "r²SCAN": 1.65}, {"member": "Cl", "note": "It was also given starting structures that our other runs suggested, which other members may have lacked. At a charge of +3 and +2 it has taken one N's site in r²SCAN, so the atom without a site is the host's.", "r²SCAN": 1.71}, {"member": "Ar", "note": "Its charges are probably the host's.", "r²SCAN": 2.06}, {"member": "K", "r²SCAN": 2.17}, {"member": "Ti", "r²SCAN": 2.01}, {"member": "Cr", "r²SCAN": 2.05}, {"member": "Mn", "r²SCAN": 2.12}, {"member": "Fe", "r²SCAN": 2.05}, {"member": "Co", "r²SCAN": 2.06}, {"member": "Ni", "r²SCAN": 1.93}, {"member": "Zn", "r²SCAN": 1.88}, {"member": "Mo", "note": "It was also given starting structures that our other runs suggested, which other members may have lacked. At a charge of +5 and +4 it has taken one Al's site in r²SCAN, so the atom without a site is the host's.", "r²SCAN": 2.07}, {"member": "Ru", "r²SCAN": 2.15}, {"member": "Pd", "r²SCAN": 2.04}, {"member": "Ag", "r²SCAN": 2.05}, {"member": "Ta", "note": "It was also given starting structures that our other runs suggested, which other members may have lacked. At a charge of +5, +3, +2 and +1 it has taken one Al's site in r²SCAN, so the atom without a site is the host's."}, {"member": "W", "note": "It was also given starting structures that our other runs suggested, which other members may have lacked. At a charge of +6, +5 and +4 it has taken one Al's site in r²SCAN, so the atom without a site is the host's.", "r²SCAN": 2.08}, {"member": "Pt", "r²SCAN": 2.0}, {"member": "Au", "note": "It was also given starting structures that our other runs suggested, which other members may have lacked."}]}]}